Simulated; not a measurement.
{"formula": "AgGaS2", "space_group": "Pna2_1", "property": "point defect", "of": {"defect": "Mg on Ga's site"}, "method": {"name": "HSE06 supercell at one k-point, with the atoms held where r²SCAN left them after a search in PBEsol, and corrected for its size", "program": "VASP 6.6.1, with our DFT code for the band gap and the permittivities, and pydefect 0.10.1 for the correction"}, "notes": ["Charges from +1 to −1 were calculated, in a supercell of 64 atoms whose images lie 12.3 Å apart. There, at one mean-value k-point, away from Γ, VASP relaxed nine defect structures with PBEsol, and then, with r²SCAN, the best at each charge that the defect held. A relaxation stops, often at its first step in the second functional, once it is predicted to gain under 4 meV more in the first or 8 meV in the second, and that gain is counted. One that runs out of steps may have up to 50 meV left. The size correction (after Kumagai and Oba) uses a static permittivity of 8.7 to 9.1 by axis.", "This Mg has no valence electron left to give once the defect's charge is −1, so at +1 the further holes are on the host's atoms. Only the nearest neighbours are listed, so longer bonds may be left out.", "The remaining notes are on the crystal's structure and ground state.", "r²SCAN puts Cu's and Ag's filled d levels too high, so such a compound's gap is typically 0.6 to 1.1 eV too narrow, and can close."], "caution": "Some of these results are doubtful; see the notes after them.", "structure": {"cell": {"a": 6.631, "b": 8.043, "c": 6.478}, "sites": [["Ag", "4a", 0.0856, 0.1263, 0], ["Ga", "4a", 0.0689, 0.6261, 0.008], ["S", "4a", 0.0589, 0.6083, 0.6545], ["S", "4a", 0.1001, 0.1404, 0.6097]], "relaxed_in": "r²SCAN", "starting_structure": "a guess, made by putting other elements into another crystal's structure, and relaxing or resizing it with learned potentials"}, "values": {"host_band_gap_eV": 2.38, "stable_charges": [1, -1], "further_charges_may_be_stable": true, "transition_levels": [{"charges": "+1/-1", "above_valence_band_eV": 0.16, "below_conduction_band_eV": 2.22}]}, "ground_state": {"method": "r²SCAN", "program": "our DFT code", "energy_above_hull_meV_per_atom": 0, "magnetic_order": "none"}, "notes_on_the_results": {"notes": ["VASP then ran HSE06 on three of the defect's structures and on the perfect cell, with the atoms held. Those are the states that were stable in r²SCAN or might become so, and the hybrid hasn't tested any other charge. The valence-band top is the perfect cell's highest level, moved by r²SCAN's step from its k-point to the true top, and the gap of 2.4 eV is HSE06's by our DFT code.", "As the Fermi level rises through the gap, the defect's charge goes from +1 to −1. (+1/−1) lies 0.16 eV above the valence-band top and 2.22 eV below the conduction-band bottom. It takes more than one electron at once, but there the charge 0 lies 0.04 eV higher by a hydrogen-like estimate, so near that a negative U isn't shown.", "Counting from the valence-band top, the study from r²SCAN's energies, in the same gap, has (+1/0) at 0.06 eV; (0/−1) shallow, about 0.12 eV from the valence-band top by a hydrogen-like model.", "At a charge of −1, it has 4 S at 2.38 to 2.40 Å, where Ga had 4 S at 2.29 Å. At a charge of +1, it has 4 S at 2.33 to 2.50 Å, where Ga had 4 S at 2.29 Å, and lies 0.6 Å off the site, and 2 S atoms have moved 0.9 Å off their sites, and two S have formed a bond of 2.13 Å.", "In HSE06 some of the charge is in a band at a charge of 0, so that state is left out.", "These further numbers aren't settled. A state at a charge of 0 isn't counted, since some of the charge is in a band. If it is counted, then by HSE06's own states, at +1, 0 and −1, (+1/0) lies 0.08 eV above the valence-band top, and (0/−1) lies 0.25 eV above the valence-band top. The energy of so spread a hole depends on the cell. At its one k-point, the perfect crystal's highest filled level lies 0.11 eV below the valence-band top, and the hole gains up to 0.09 eV by exchange with itself.", "A charge of 0 came out stable in r²SCAN, and here its energy is only an estimate, so the level that skips it may be false.", "Another form of this crystal is 3 meV per atom lower, so this one may be unstable to a distortion that this supercell can't hold."], "on_the_method": {"known_error": "Only two deep acceptors' levels were checked, which were 0.06 and 0.13 eV deeper than measured."}}, "run_times": {"this_property": ["Our DFT code, r²SCAN single point (16 atoms, 36 k-points): 17 s on 4 vCPUs (AMD EPYC).", "Our DFT code, HSE06 single point with band energies (16 atoms, 36 k-points, bands at 1 k-point): 1.8 min on 16 vCPUs (AMD EPYC).", "Our DFT code, r²SCAN single point with band energies (16 atoms, 64 k-points, bands at 4 k-points): 21 s on 4 vCPUs (AMD EPYC).", "Our DFT code, r²SCAN DFPT Γ-point phonons, permittivity and Born charges with their ground state (16 atoms, 48 k-points, further k-points of its own for the field's response): 1.9 min on 16 vCPUs (AMD EPYC).", "pydefect, finite-size charge corrections, 10 runs: 2 s each on 4 vCPUs, summing to 20 s.", "Its runs, timed or not, include those on the perfect crystal, and the semilocal search for the defect's structures."]}}